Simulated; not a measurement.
{"formula": "LaAlO3", "space_group": "R-3c", "property": "point defect", "of": {"defect": "interstitial H"}, "method": {"name": "HSE06 supercell at one k-point, with the atoms relaxed from where r²SCAN left them after a search in PBEsol, and corrected for its size, with r²SCAN's changes of energy in a larger supercell of 200 atoms", "program": "VASP 6.6.1, with our DFT code for the band gap and the permittivities, and pydefect 0.10.1 for the correction", "known_error": "Hydrogen's levels were 0.09 eV from measured ones on average in eight semiconductors, though in wide gaps it came out deep where a shallow state is also seen; those tests had no larger supercell and no relaxation in the hybrid."}, "notes": ["Charges from +1 to −1 were calculated, in a supercell of 80 atoms whose images lie 10.7 Å apart. There, at one mean-value k-point, away from Γ, VASP relaxed eleven defect structures with PBEsol, and then, with r²SCAN, the best at each charge that the defect held. A relaxation stops, often at its first step in the second functional, once it is predicted to gain under 4 meV more in the first or 8 meV in the second, and that gain is counted. One that runs out of steps may have up to 50 meV left. The size correction (after Kumagai and Oba) uses a static permittivity of 26 to 29 by axis.", "Only its likeliest places were calculated, so a lower one may have been missed. Only the nearest neighbours are listed, so longer bonds may be left out.", "The remaining notes are on the crystal's structure and ground state.", "The gap in r²SCAN is typically 20 to 30% too narrow, by our tests."], "caution": "Some of these results are doubtful; see the notes after them.", "structure": {"cell": {"a": 5.368, "c": 13.11}, "sites": [["La", "6a", 0, 0, 0.25], ["Al", "6b", 0, 0, 0], ["O", "18e", 0.4704, 0, 0.25]], "relaxed_in": "r²SCAN", "starting_structure": "a measured one from the Crystallography Open Database"}, "values": {"host_band_gap_eV": 5.42, "stable_charges": null, "transition_levels": [{"charges": "+1/-1", "above_valence_band_eV": null, "below_conduction_band_eV": null}]}, "ground_state": {"method": "r²SCAN", "program": "our DFT code", "energy_above_hull_meV_per_atom": 0, "magnetic_order": "none"}, "notes_on_the_results": {"notes": ["VASP then relaxed the perfect cell and three of the defect's structures in HSE06, on the same lattice. The perfect cell's atoms moved by up to 0.03 Å, which gained 0.05 eV, and the defect's structures were given the same moves beforehand. The valence-band top is the perfect cell's highest level, moved by r²SCAN's step from its k-point to the true top. The gap of 5.42 eV is HSE06's by our DFT code on r²SCAN's structure, plus the 0.11 eV by which relaxing widened it at the cell's k-point.", "With r²SCAN, VASP also relaxed the states that are stable or nearly so in a larger supercell, of 200 atoms whose images lie 14.2 Å apart, and corrected them likewise. That changed their energies by 0.00 eV at +1 and −0.03 eV at −1. HSE06 wasn't run in that cell, and its energies at those charges are given the same changes.", "As the Fermi level rises through the gap, the defect's charge seems to go from +1 to −1. (+1/−1) isn't settled: at a charge of 0, the search for a trapped electron found only one that has at most a quarter of its orbital on any one atom, and whose depth this method can't give. Such a carrier can still be a small polaron that one atom shares with its neighbours. By r²SCAN or r²SCAN+rVV10, with the self-interaction taken out, most that we examined had over two thirds of their orbital on seven atoms. Whatever that state's energy, the charges +1 and −1 cross 4.30 eV above the valence-band top and 1.12 eV below the conduction-band bottom, so the donor level is at least that deep. The charge of −1 may not be stable at all, since the state at a charge of 0 may lie lower.", "Counting from the valence-band top, the study from r²SCAN's energies, in HSE06's gap of 5.31 eV on r²SCAN's structure, has (+1/−1) unsettled at 4.20 eV.", "At a charge of +1, it has 1 O at 0.98 Å. At a charge of −1, it has 2 La at 1.94 Å and 4 O at 2.08 to 2.14 Å.", "The defect's own relaxation in HSE06 gained 0.02 eV at +1 and 0.03 eV at −1.", "From H₂ gas at 1000 K and 1 bar, whatever else that would form, H⁺ costs −0.94 eV with the Fermi level at the valence-band top.", "Much of the conduction-band bottom lies on La, whose 4f levels r²SCAN misplaces, so the defect's levels are less sure than usual.", "These further numbers aren't settled. A state at a charge of 0 isn't counted, since a carrier is held only weakly or loosely, and a distortion that wasn't calculated might trap it. If it is counted, then by HSE06's own states, at +1, 0 and −1, the metastable (+1/0) lies 0.11 eV below the conduction-band bottom, and the uncounted state at a charge of 0 misses being stable by 1.01 eV.", "HSE06 often makes so wide a gap too narrow, by a few tenths of an eV or, in the widest, by over 2 eV, so levels may lie further from one edge or both than is given, and one just inside the true gap may be missed."]}, "run_times": {"this_property": ["Our DFT code, r²SCAN single point (10 atoms, 108 k-points): 4 s on 4 vCPUs (AMD EPYC).", "Our DFT code, HSE06 single point with band energies (10 atoms, 4×4×4 k-mesh, bands at 1 k-point): 13 s on 16 vCPUs (AMD EPYC).", "Our DFT code, r²SCAN single point with band energies (10 atoms, 6×6×6 k-mesh, bands at 4 k-points): 5 s on 4 vCPUs (AMD EPYC).", "Our DFT code, r²SCAN DFPT Γ-point phonons, permittivity and Born charges with their ground state (10 atoms, 108 k-points, further k-points of its own for the field's response): 20 s on 16 vCPUs (Intel Xeon).", "pydefect, finite-size charge corrections, 19 runs: 2 to 4 s each on 4 vCPUs, summing to 55 s.", "Its runs, timed or not, include those on the perfect crystal, and the semilocal search for the defect's structures."]}}